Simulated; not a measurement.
{"formula": "CdZn4O5", "space_group": "I-4m2", "property": "point defect", "of": {"defect": "Li on Zn's site", "site": ["Zn", "4e", 0, 0, 0.2028]}, "method": {"name": "HSE06 supercell at one k-point, with the atoms held where r²SCAN left them after a search in PBEsol, and corrected for its size", "program": "VASP 6.6.1, with our DFT code for the band gap and the permittivities, and pydefect 0.10.1 for the correction", "known_error": "Only two deep acceptors' levels were checked, which were 0.06 and 0.13 eV deeper than measured; it binds localised holes less deeply than our study in r²SCAN, by up to 2 eV in the widest gaps."}, "notes": ["This Li has no valence electron left to give once the defect's charge is −1, so at +1 the further holes are on the host's atoms. Only the nearest neighbours are listed, so longer bonds may be left out.", "The remaining notes are on the crystal's structure and ground state.", "The gap of an oxide of Zn, Cd, In or tetravalent Sn in r²SCAN is often half the real one."], "caution": "Some of these results are doubtful; see the notes after them.", "values": {"host_band_gap_eV": 1.89, "stable_charges": null, "transition_levels": [{"charges": "+1/0", "above_valence_band_eV": null, "below_conduction_band_eV": null}, {"charges": "0/-1", "above_valence_band_eV": null, "below_conduction_band_eV": null}]}, "structure": {"cell": {"a": 3.276, "c": 23.46}, "sites": [["Cd", "2a", 0, 0, 0], ["Zn", "4e", 0, 0, 0.2028], ["Zn", "4e", 0, 0, 0.3914], ["O", "2c", 0, 0.5, 0.25], ["O", "4f", 0, 0.5, 0.0615], ["O", "4f", 0, 0.5, 0.6557]], "relaxed_in": "r²SCAN", "starting_structure": "a calculated one, made by putting other elements into a structure from the Materials Project or the Crystallography Open Database and relaxing it with the learned potential PET-OMat"}, "ground_state": {"method": "r²SCAN", "program": "our DFT code", "energy_above_hull_meV_per_atom": 38, "magnetic_order": "none"}, "notes_on_the_results": {"notes": ["Charges from +1 to −1 were calculated, in a supercell of 90 atoms whose images lie 9.8 Å apart. There, at one mean-value k-point, away from Γ, VASP relaxed ten defect structures with PBEsol, and then, with r²SCAN, the best at each charge that the defect held. A relaxation stops, often at its first step in the second functional, once it is predicted to gain under 4 meV more in the first or 8 meV in the second, and that gain is counted. One that runs out of steps may have up to 50 meV left. The size correction (after Kumagai and Oba) uses a static permittivity of 10.1 to 10.4 by axis. Of two sites it is on the one that is lowest at a charge of −1, by 0.02 eV in PBEsol. Its other charges were started only there, and on another site its levels may differ.", "VASP then ran HSE06 on three of the defect's structures and on the perfect cell, with the atoms held. Those are the states that were stable in r²SCAN or might become so, and the hybrid hasn't tested any other charge. The valence-band top is the perfect cell's highest level, moved by r²SCAN's step from its k-point to the true top, and the gap of 1.9 eV is HSE06's by our DFT code.", "As the Fermi level rises through the gap, the defect's charge seems to go from +1 to 0, then −1. (+1/0) isn't settled: at a charge of 0, the study in r²SCAN, with self-interaction taken out, traps its hole, and the hybrid binds it less than that study does, and by under 0.6 eV if at all, on a structure from that study. The charge of +1 may not be stable at all, since the state at a charge of 0 may lie lower. (0/−1) isn't settled: at a charge of 0, the study in r²SCAN, with self-interaction taken out, traps its hole, and the hybrid binds it less than that study does, and by under 0.6 eV if at all, on a structure from that study. Whatever that state's energy, the charges +1 and −1 cross 0.14 eV above the valence-band top and 1.74 eV below the conduction-band bottom, so the acceptor level is at least that deep.", "Counting from the valence-band top, the study from r²SCAN's energies, in the same gap, has (0/−1) at 0.33 eV. That study's energy at a charge of 0 isn't plain r²SCAN's, whose self-interaction tends to spread a carrier. The trapped hole's energy is taken from its orbital, as calculated in the same structure without that carrier.", "At a charge of −1, it has 4 O at 1.97 Å, where Zn had 4 O at 1.98 Å. At a charge of +1, it has 4 O at 1.87 to 1.94 Å, where Zn had 4 O at 1.98 Å, and lies 0.3 Å off the site, and 2 O atoms have moved 0.9 Å off their sites, and two O have formed a bond of 1.53 Å.", "At a charge of +1, HSE06 leaves a force of 0.9 eV/Å, net of any in the perfect cell, on an atom, so that state might gain up to some tenths of an eV by relaxing. With self-interaction taken out, the study in r²SCAN traps a hole 0.33 eV from the valence-band top, at a charge of 0. Methods can differ by half an eV or more on such a carrier, even on one structure.", "These further numbers aren't settled. A state at a charge of 0 isn't counted, since a carrier is bound less than in r²SCAN with its self-interaction taken out. If it is counted, then by HSE06's own states, at +1, 0 and −1, (+1/0) lies 0.12 eV above the valence-band top, and (0/−1) lies 0.16 eV above the valence-band top. The energy of so spread a hole depends on the cell. At its one k-point, the perfect crystal's highest filled level lies 0.04 eV below the valence-band top, and the hole gains up to 0.12 eV by exchange with itself.", "No starting structure put a second hole into the first one's distortion, so a state with two may lie lower than any here, which would deepen its level or add one."]}, "run_times": {"this_property": ["Our DFT code, r²SCAN single point (10 atoms, 81 k-points): 4 s on 4 vCPUs (Intel Xeon 6975P-C).", "Our DFT code, HSE06 single point (10 atoms, 144 k-points): 15 min on 16 vCPUs (AMD EPYC).", "Our DFT code, r²SCAN single point with band energies (10 atoms, 243 k-points, bands at 4 k-points): 8 s on 4 vCPUs (AMD EPYC 9R45).", "Our DFT code, r²SCAN DFPT Γ-point phonons, permittivity and Born charges with their ground state (10 atoms, 288 k-points, 1,944-point k-mesh for the density and further k-points of its own for the field's response): 9.3 min on 4 vCPUs (Intel Xeon 6975P-C).", "pydefect, finite-size charge corrections, 14 runs: 2 to 4 s each on 4 vCPUs (AMD EPYC), summing to 34 s.", "Its runs, timed or not, include those on the perfect crystal, and the semilocal search for the defect's structures."]}}